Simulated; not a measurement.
{"formula": "Cs2TaSI5", "space_group": "I4mm", "property": "refractive index and optical absorption", "method": {"name": "r²SCAN+rVV10 by independent particles, moved to HSE06's gap, without excitons, local fields, phonons or spin–orbit coupling", "program": "dft", "known_error": "In our tests on 54 crystals with direct gaps over 1.2 eV, it missed the refractive index measured below the gap by 3% on average, while Abbe numbers were about a quarter too high, and absorption near the edge was often only half the measured."}, "notes": ["If p, d or f levels of I form a band edge, spin–orbit coupling mixes them, which can brighten a weak or forbidden transition, though not one that parity forbids, and can shrink the spread between polarisations.", "The onsets share the error of HSE06's gap. We have no test on such crystals, and in our tests on other compounds of early transition metals HSE06 was usually wider than the measured gap, mostly an edge of absorption, by 0.4 to 1.0 eV.", "The remaining notes are on the crystal's structure and ground state.", "With spin–orbit coupling a gap in r²SCAN+rVV10 is usually too narrow, so it needn't be nearer the real one than the gap without."], "caution": "Some of these results are doubtful; see the notes after them.", "structure": {"cell": {"a": 7.964, "c": 11.463}, "sites": [["Cs", "4b", 0, 0.5, 0], ["Ta", "2a", 0, 0, 0.221], ["S", "2a", 0, 0, 0.0305], ["I", "2a", 0, 0, 0.4863], ["I", "8c", 0.2464, 0.2464, 0.2494]], "relaxed_in": "r²SCAN+rVV10", "starting_structure": "a guess, made by putting other elements into another crystal's structure, and relaxing or resizing it with learned potentials"}, "values": {"refractive_index_at_long_wavelengths": 2.19, "electronic_permittivity": 4.81, "refractive_index_at_589_nm": 2.48, "refractive_index_at_589_nm_by_polarisation": {"across c": 2.56, "along c": 2.31}, "birefringence_at_long_wavelengths": 0.056, "birefringence_at_589_nm": 0.254, "abbe_number": null, "onset_of_direct_absorption_at_1_per_μm_eV": 2.16, "onset_above_band_gap_eV": 0.43, "onset_of_direct_absorption_at_10_per_μm_eV": 2.65, "direct_absorption_at_589_nm_per_μm": 0.71, "efficiency_of_an_ideal_solar_cell_0.5_μm_thick_by_direct_absorption_percent": 16.8}, "ground_state": {"method": "r²SCAN+rVV10", "program": "dft", "energy_above_hull_meV_per_atom": 0, "magnetic_order": "none"}, "notes_on_the_results": {"notes": ["Every transition is moved up by 0.62 eV, which makes the least direct gap 1.78 eV, as in HSE06. The band gap in HSE06 is 1.73 eV, and without phonons nothing is absorbed between the two.", "The transition across r²SCAN+rVV10's least direct gap, at Γ, is weak: its Kane energy 2|p|²/m is 0.04 eV, as a mean over polarisations (0.06 across c and 0.00 along c). That is summed over the 2 transitions within about 0.03 eV of the lowest. The first transition at that point whose mean Kane energy is 1 eV or more lies 0.78 eV higher.", "Direct absorption that is under 1 per μm, but can still matter in a thick piece, begins at the least direct gap of 1.78 eV.", "Some polarisation reaches 1 per μm at 2.10 eV, and at 2.74 eV all of them do, a spread of 0.63 eV. By axis, it is first reached at 2.10 eV across c and 2.74 eV along c.", "Up to 9 eV, the mean ε₂, smoothed by 0.1 eV, has peaks of 4.1 at 2.8 eV, 4.0 at 4.0 eV, 3.1 at 5.5 eV and 6.1 at 7.2 eV.", "Light of 589 nm lies above the direct gap, so the index there is the real part of a complex one, which we haven't tested and which can change fast with the wavelength. The mean index rises by 0.3705 from 656 to 486 nm, for an Abbe number of 4.0, which doesn't count, since the crystal absorbs at or near those wavelengths.", "Sunlight (AM1.5G) offers 21.7 mA/cm² above the band gap of 1.73 eV, of which a film 500 nm thick on a mirror, with no reflection at its front, absorbs 12.9 by direct transitions. With only the radiative loss of a perfect absorber with that gap, a film's efficiency would be 16.8%.", "Spin–orbit coupling, which is left out, narrows the least direct gap by 0.23 eV, and may move the onsets by as much. The absorption at 589 nm could then be much stronger.", "The remaining notes are on the crystal's structure and ground state.", "At its size, the gap in r²SCAN+rVV10 is typically 20 to 40% too narrow, by our tests, and can be under half the real one."]}, "run_times": {"this_property": ["HSE06 single point with band energies (9 atoms, 75 k-points, bands at 5 k-points): 23 s on 16 vCPUs (AMD EPYC).", "r²SCAN+rVV10 single point with independent-particle optics (9 atoms, 75 k-points, 127 bands, k·p interpolation between the k-points): 68 s on 4 vCPUs (Intel Xeon).", "r²SCAN+rVV10 single point with independent-particle optics (9 atoms, 75 k-points, 1 k-point for the optics, 22 empty bands): 38 s on 4 vCPUs (Intel Xeon).", "Together these used 13 vCPU-minutes."]}}